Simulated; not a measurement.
{"formula": "Ti3FeAl3Si2", "space_group": "P-62m", "property": "electric field gradients and quadrupole couplings", "method": {"name": "r²SCAN", "program": "dft", "known_error": "In our tests on 74 crystals, none a known magnet or with a U, 83 quadrupole couplings lay typically 10% from the measured ones, but small ones can be far off, and in four salts with nearly degenerate d orbitals Fe's Mössbauer splittings were mostly 1.6 to 3 times too large."}, "notes": ["The gradients are for atoms at rest. Vzz is the tensor's principal value of largest size. A coupling is the size of eQVzz/h, for the isotope's tabulated quadrupole moment Q (Stone, IAEA, INDC(NDS)-0833, 2021).", "The gradients are those of the magnetic state, whose order, uneven filling of the orbitals or slight distortion can give a site a gradient or an asymmetry that the structure's symmetry forbids. Where it makes a site's atoms differ, the largest is given. An NQR line leaves out the hyperfine field of that order, which would split it.", "The remaining notes are on the crystal's structure and ground state.", "r²SCAN puts the magnetic metals Cr, Fe and Co too low in energy beside many of their compounds, so one that has been made can seem unstable, most of all where that element is among its competing phases.", "r²SCAN can give a metal moments that are too large, or that the real one lacks, and can choose the wrong order."], "caution": "Some of these results are doubtful; see the notes after them.", "structure": {"cell": {"a": 6.407, "c": 3.725}, "sites": [["Ti", "3f", 0.3956, 0, 0], ["Fe", "1a", 0, 0, 0], ["Al", "3g", 0.7562, 0, 0.5], ["Si", "2d", "1/3", "2/3", 0.5]], "relaxed_in": "r²SCAN", "starting_structure": "a calculated one from the Alexandria database"}, "values": {"sites": {"Ti": {"Vzz_1e21_V_per_m2": -2.22, "asymmetry": 0.47, "isotope": "49Ti", "quadrupole_coupling_size_MHz": 13.3, "highest_NQR_line_MHz": 2.78}, "Fe": {"Vzz_1e21_V_per_m2": -0.15, "asymmetry": 0.0}, "Al": {"Vzz_1e21_V_per_m2": -1.87, "asymmetry": 0.23, "Vzz_axis": "along c", "isotope": "27Al", "quadrupole_coupling_size_MHz": 6.64, "highest_NQR_line_MHz": 1.97}, "Si": {"Vzz_1e21_V_per_m2": -0.89, "asymmetry": 0.0}}}, "ground_state": {"method": "r²SCAN", "program": "dft", "energy_above_hull_meV_per_atom": 105, "magnetic_order": "antiferromagnetic"}, "notes_on_the_results": {"notes": ["By Löwdin's projections, Al's p orbital along the axis of Vzz holds 0.96 electrons, and the two across it 0.74 each on average. These counts move charge from anions to cations, so they compare only between sites with like neighbours, and to about 0.03 electron. In our tests such counts followed large changes of a gradient, but not always those of about 10%.", "At Ti, Fe and Si, a coarser mesh of k-points may change the gradient by up to a quarter, or by 0.04 × 10²¹ V/m² where it is small.", "The remaining notes are on the crystal's structure and ground state.", "Against the structure on which the magnetic orders were first compared, the lowest one's relaxation shifts atoms by up to 0.05 Å."]}, "run_times": {"this_property": ["r²SCAN single point with electric field gradients, 2 runs (18 atoms, spin-polarised): 26 s (448 k-points) and 30 s (900 k-points) on 16 vCPUs (AMD EPYC).", "r²SCAN single point (18 atoms, 448 k-points, spin-polarised): 33 s on 16 vCPUs (AMD EPYC).", "Together these used 24 vCPU-minutes."]}}